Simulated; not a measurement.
{"formula": "CsPaAs2", "space_group": "R-3m", "property": "spin–orbit splittings at the band edges", "method": {"name": "r²SCAN with spin–orbit coupling", "program": "dft", "known_error": "In our tests on 11 semiconductors with no atom heavier than tellurium, r²SCAN's split-off energies were typically 5% under the measured ones (in Carrier and Wei, arXiv:cond-mat/0403409), while its gaps are usually too narrow, and its spin splittings have had only one test against measurement (Sakano et al., arXiv:1205.3005)."}, "notes": ["The bands, and so the gap, were made self-consistent with spin–orbit coupling, with no atom moved.", "The crystal has an inversion, which with time reversal keeps every level twofold, so no band's spins are split.", "Coordinates of k are in the reciprocal axes of the conventional cell.", "The remaining notes are on the crystal's structure and ground state.", "Few compounds of Pa have been made, so a missing competing phase is likelier than usual.", "The gap in r²SCAN+rVV10 is typically 20 to 30% too narrow, by our tests."], "values": {"r²SCAN_gap_without_the_coupling_eV": 1.3, "r²SCAN_gap_with_the_coupling_eV": 1.21, "valence_top_at": "near k = (0.24, 0.1, 1.06)", "conduction_bottom_at": "near k = (0.04, 0.04, 1.5)", "valence_spin_splitting_meV": 0, "valence_spin_splitting_coefficient_α_eV_Å": 0, "conduction_spin_splitting_meV": 0, "conduction_spin_splitting_coefficient_α_eV_Å": 0}, "structure": {"cell": {"a": 4.27, "c": 24.914}, "sites": [["Cs", "3a", 0, 0, 0], ["Pa", "3b", 0, 0, 0.5], ["As", "6c", 0, 0, 0.2241]], "relaxed_in": "r²SCAN+rVV10", "starting_structure": "a calculated one from the Alexandria database"}, "ground_state": {"method": "r²SCAN+rVV10", "program": "dft", "energy_above_hull_meV_per_atom": 0, "magnetic_order": "none"}, "notes_on_the_results": {"notes": ["Without the coupling, neither edge is a threefold level that lies clear of the other bands, so no split-off energy is given."]}, "run_times": {"this_property": ["r²SCAN single point, 2 runs (4 atoms): 4 s (81 k-points) and 10 s (338 k-points) on 4 vCPUs (AMD EPYC).", "r²SCAN single point with band energies, 4 runs (4 atoms, 81 k-points): from 5 s (bands at 51 k-points) to 6 s (bands at 39 k-points) on 4 vCPUs, summing to 21 s.", "r²SCAN+SOC single point with band energies (4 atoms, 81 k-points, with a search for the band edges over many further k-points): 5 s on 16 vCPUs (AMD EPYC).", "Together these used 3.7 vCPU-minutes."]}}